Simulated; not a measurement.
{"material": "amorphous SiO₂/largely crystalline HfO₂ with an oxide layer of 75% Ge and 25% Be", "family": "dipole layers between amorphous silica and largely crystalline hafnia", "design": {"dopant": "Ge", "codopant": "Be", "share": 25}, "added_cations_1e14_per_cm2": {"Be": 1.81, "Ge": 5.44}, "method": "Learned potentials made this structure. NEP89 quenched the two films, and PET-MAD relaxed them, and then, with every mass set to 25 u, melted the middle of the stack at 5000 K, held it at 3200 K for 4.5 ps, cooled it to 1400 K in 9 ps and then to 100 K, and relaxed it. r²SCAN at 500 eV (PAW, Γ point, dipole correction) then relaxed it for up to 12 steps, towards 0.12 eV/Å. Atoms tagged 0 stayed where the potentials put them, and those tagged 2 moved as one body. The undoped stacks' and crystalline oxides' values were calculated beforehand in the DFT code, with the same PAW files. A threshold shift is the vacuum step of a blank, which is the same stack with a layer of HfO₂, less this stack's.", "check_against_measurements": "This method missed its check: for six elements, differences between mean shifts were 0.32 V off, where 0.25 was allowed and predicting no change gives 0.44. That supports a large change's direction, and not its size. The other quantities are unchecked. No measured shift was compared for Be. No measured shift was compared for Ge.", "limits": "There is no silicon channel, gate metal or fixed charge, and the layer was put at the interface by hand. The potentials have no explicit long-range electrostatics. PET-MAD's energies favour large dipoles more than r²SCAN's do, so it probably exaggerates differences between layers. The slab's free faces can set its gap. The melt's height is fixed by an assumed volume for each oxide, which the added thickness mostly repeats.", "note": "This is one small glass. Its step scatters from glass to glass by 0.6 to 1.2 V, depending on the layer, so only the mean of many is a prediction. A state's shares are as the DFT code divides it among the atoms, and another division would give other shares.", "zero_of_the_shifts": "The blank only adds HfO₂ to HfO₂, which should shift nothing, yet its vacuum step lies 0.26 ± 0.05 V from that of the stack with no layer, for an unknown cause. So the zero of these shifts is unsure by about that much, and those from the blank were mostly more negative than the measured ones. This layer's mean shift is negative from the blank and positive from the stack with no layer, so the calculation doesn't show which way it moves a threshold.", "threshold_shift_of_all_cells_V": {"mean": -0.013, "standard_error": 0.083, "cells": 125, "mean_from_the_stack_with_no_layer": 0.26}, "r2SCAN": {"vacuum_step_hafnia_less_silica_eV": -0.652, "slab_gap_eV": 3.782, "highest_filled_state_shares": {"O": 0.95, "Si": 0.0, "Hf": 0.05, "Ge": 0.0, "Be": 0.0}, "lowest_empty_state_shares": {"O": 0.58, "Si": 0.07, "Hf": 0.08, "Ge": 0.25, "Be": 0.01}, "threshold_shift_V": -0.324, "largest_force_left_eV_per_angstrom": 0.079, "dopants": {"Be": {"effective_coordination_number": 3.41, "oxygen_bond_angstrom": 1.603, "share_of_its_oxygens_on_Si": 0.14, "share_of_its_oxygens_on_Hf": 1.0}, "Ge": {"effective_coordination_number": 4.17, "oxygen_bond_angstrom": 1.775, "share_of_its_oxygens_on_Si": 0.3, "share_of_its_oxygens_on_Hf": 0.65}}, "Si_O_Si_bridges": 42, "oxygens_on_one_Si": 12, "O_O_bonds": 0}, "structure_from_the_learned_potentials": {"cell_angstrom": [10.5, 10.5, 29.0], "elements": "O O O O O O Si O Si Si Si O O O O O Si Si Si O O O O O O Si Si Si O O O Si O O O O Si O O O O Si O O O O Si Si O O Si Si O O Si O O O O O Si Si Si Si O O O Si O O O Si O O Hf O O Hf O Hf O O O Hf O Hf O O O O Hf O Hf Hf Hf Hf O O O O O O Hf O O O Hf O Hf O O O O Hf O O Hf Hf O O O Hf O O Hf O Hf O O O Hf Hf O O O Hf Hf O O O O Hf O O O Ge O O Ge Be Be O O O Ge Ge O Ge O Ge O O O O O O", "tags": "1011100110110100010100100110001000010111100100001000111100111110010101012111221222212211122121112112112221111211222212122112211221112212211122211111111111111111111111", "positions_angstrom": [[7.862, 2.488, 10.029], [5.072, 6.774, 6.534], [5.976, 8.63, 10.841], [7.763, 4.988, 11.346], [2.046, 10.364, 12.228], [7.881, 7.636, 6.197], [1.552, 8.604, 6.54], [6.25, 2.173, 14.275], [3.097, 5.918, 9.721], [4.148, 9.952, 6.372], [7.856, 2.248, 14.075], [5.982, 4.278, 16.271], [2.979, 3.093, 6.442], [2.862, 2.338, 12.082], [3.766, 5.393, 8.264], [9.77, 1.144, 8.629], [4.413, 2.364, 6.673], [5.134, 0.963, 14.484], [8.202, 1.289, 9.033], [3.46, 4.776, 10.832], [1.189, 4.68, 8.024], [5.832, 3.13, 6.365], [0.246, 1.555, 11.252], [2.469, 7.542, 7.404], [9.342, 5.638, 5.476], [0.392, 5.894, 13.05], [3.395, 0.771, 11.936], [9.357, 4.074, 5.923], [6.7, 7.83, 8.389], [0.802, 9.751, 7.403], [1.498, 6.288, 9.782], [0.252, 5.694, 8.884], [4.373, 0.968, 5.825], [9.897, 6.681, 7.884], [2.63, 5.498, 5.941], [8.274, 7.546, 10.344], [3.447, 0.871, 8.826], [8.095, 2.758, 12.562], [0.584, 9.855, 10.024], [5.761, 3.457, 11.261], [9.82, 6.563, 12.085], [7.42, 2.819, 6.645], [1.883, 1.278, 8.643], [5.493, 6.11, 11.71], [0.444, 3.66, 5.835], [4.423, 2.023, 8.262], [1.805, 4.212, 6.567], [0.62, 0.262, 8.643], [3.923, 1.826, 15.12], [3.784, 10.035, 7.965], [9.432, 7.019, 6.344], [6.34, 7.835, 6.811], [4.585, 0.484, 12.988], [9.662, 5.169, 9.899], [7.193, 8.637, 9.741], [3.812, 7.317, 10.154], [8.34, 2.939, 5.237], [7.462, 1.465, 7.578], [5.831, 10.36, 15.406], [3.812, 0.574, 10.386], [4.777, 4.639, 11.808], [8.804, 6.124, 10.904], [4.87, 7.562, 11.359], [3.541, 6.37, 6.99], [8.438, 3.956, 7.321], [7.716, 10.206, 9.533], [2.795, 9.296, 5.667], [7.379, 3.417, 11.276], [5.598, 9.187, 6.247], [9.974, 9.689, 12.502], [0.24, 7.899, 5.8], [0.554, 10.43, 11.538], [7.754, 3.119, 21.745], [8.03, 5.66, 16.182], [2.966, 6.538, 19.501], [7.069, 10.309, 18.272], [7.753, 10.12, 21.746], [3.915, 1.365, 22.242], [0.599, 1.99, 13.806], [1.25, 6.614, 23.337], [7.797, 1.367, 23.702], [10.282, 6.616, 21.943], [10.281, 3.116, 21.945], [7.607, 3.169, 19.545], [2.544, 4.865, 23.713], [1.25, 3.114, 23.338], [0.608, 9.704, 19.129], [2.237, 4.05, 15.057], [8.852, 1.542, 19.99], [7.797, 4.866, 23.7], [6.504, 3.114, 23.332], [3.612, 8.404, 20.127], [9.167, 4.865, 22.23], [10.472, 4.318, 18.72], [3.966, 3.041, 19.401], [8.799, 10.177, 19.197], [0.104, 1.365, 23.758], [0.165, 4.686, 16.744], [8.584, 3.25, 15.128], [5.358, 1.364, 23.763], [7.361, 7.594, 17.951], [8.294, 8.71, 14.953], [1.25, 10.114, 23.338], [0.103, 4.866, 23.759], [2.504, 6.618, 21.756], [3.434, 3.03, 17.451], [0.735, 9.236, 17.019], [9.027, 4.72, 20.146], [6.16, 6.043, 17.268], [10.28, 10.114, 21.946], [4.118, 6.201, 17.796], [3.507, 1.21, 20.041], [5.028, 10.114, 21.95], [6.504, 6.613, 23.331], [2.545, 1.368, 23.714], [5.357, 8.363, 23.763], [4.203, 3.816, 15.212], [9.167, 1.365, 22.23], [5.799, 2.601, 19.19], [2.502, 3.119, 21.755], [7.755, 6.618, 21.745], [8.166, 6.635, 19.547], [3.771, 6.275, 15.192], [2.545, 8.367, 23.712], [3.917, 8.364, 22.24], [9.629, 6.278, 18.26], [0.367, 3.721, 14.989], [5.357, 4.864, 23.763], [7.796, 8.366, 23.7], [0.788, 1.977, 16.194], [2.514, 9.99, 19.586], [7.068, 9.266, 16.588], [0.103, 8.363, 23.76], [5.028, 3.114, 21.95], [6.694, 5.284, 19.041], [6.504, 10.113, 23.332], [9.168, 8.364, 22.23], [0.394, 10.095, 15.093], [1.193, 2.69, 18.82], [2.469, 8.127, 17.862], [5.029, 6.614, 21.948], [3.915, 4.864, 22.242], [2.502, 10.121, 21.756], [3.958, 4.9, 20.134], [2.377, 0.278, 17.58], [2.003, 1.987, 17.438], [2.81, 8.568, 15.275], [0.21, 7.559, 16.176], [3.109, 7.401, 13.959], [0.805, 1.041, 14.968], [7.824, 4.011, 16.349], [1.359, 5.534, 19.338], [9.309, 9.738, 17.289], [8.497, 0.797, 14.27], [9.687, 6.209, 16.436], [3.664, 7.561, 16.57], [8.498, 3.495, 17.812], [9.364, 9.796, 14.166], [8.88, 8.412, 20.143], [1.167, 2.625, 12.268], [4.474, 4.348, 13.351], [4.143, 8.084, 12.733], [5.416, 7.939, 16.504], [1.742, 6.761, 13.079], [10.209, 5.63, 14.494], [0.653, 4.272, 12.647]]}, "structure_after_r2SCAN": {"cell_angstrom": [10.5, 10.5, 29.0], "elements": "O O O O O O Si O Si Si Si O O O O O Si Si Si O O O O O O Si Si Si O O O Si O O O O Si O O O O Si O O O O Si Si O O Si Si O O Si O O O O O Si Si Si Si O O O Si O O O Si O O Hf O O Hf O Hf O O O Hf O Hf O O O O Hf O Hf Hf Hf Hf O O O O O O Hf O O O Hf O Hf O O O O Hf O O Hf Hf O O O Hf O O Hf O Hf O O O Hf Hf O O O Hf Hf O O O O Hf O O O Ge O O Ge Be Be O O O Ge Ge O Ge O Ge O O O O O O", "tags": "1011100110110100010100100110001000010111100100001000111100111110010101012111221222212211122121112112112221111211222212122112211221112212211122211111111111111111111111", "positions_angstrom": [[7.827, 2.493, 10.019], [5.072, 6.774, 6.534], [5.993, 8.642, 10.836], [7.71, 5.038, 11.247], [1.998, 10.426, 12.229], [7.881, 7.636, 6.197], [1.552, 8.604, 6.54], [6.212, 2.295, 14.193], [3.102, 5.942, 9.715], [4.148, 9.952, 6.372], [7.814, 2.395, 14.064], [5.881, 4.456, 16.265], [2.979, 3.093, 6.442], [2.796, 2.402, 12.036], [3.766, 5.393, 8.264], [9.77, 1.144, 8.629], [4.413, 2.364, 6.673], [5.07, 1.133, 14.457], [8.202, 1.289, 9.033], [3.449, 4.804, 10.822], [1.189, 4.68, 8.024], [5.832, 3.13, 6.365], [0.206, 1.62, 11.256], [2.469, 7.542, 7.404], [9.342, 5.638, 5.476], [0.368, 5.996, 13.008], [3.337, 0.839, 11.927], [9.357, 4.074, 5.923], [6.7, 7.83, 8.389], [0.802, 9.751, 7.403], [1.502, 6.305, 9.76], [0.252, 5.694, 8.884], [4.373, 0.968, 5.825], [9.897, 6.681, 7.884], [2.63, 5.498, 5.941], [8.294, 7.574, 10.283], [3.447, 0.871, 8.826], [8.113, 2.855, 12.539], [0.562, 9.887, 10.038], [5.736, 3.491, 11.302], [9.788, 6.626, 12.028], [7.42, 2.819, 6.645], [1.883, 1.278, 8.643], [5.455, 6.145, 11.75], [0.444, 3.66, 5.835], [4.423, 2.023, 8.262], [1.805, 4.212, 6.567], [0.62, 0.262, 8.643], [3.87, 2.004, 15.096], [3.784, 10.035, 7.965], [9.432, 7.019, 6.344], [6.34, 7.835, 6.811], [4.516, 0.591, 12.99], [9.671, 5.162, 9.896], [7.193, 8.653, 9.729], [3.831, 7.337, 10.124], [8.34, 2.939, 5.237], [7.462, 1.465, 7.578], [5.758, 10.543, 15.395], [3.788, 0.59, 10.39], [4.738, 4.674, 11.833], [8.79, 6.151, 10.856], [4.864, 7.597, 11.352], [3.541, 6.37, 6.99], [8.438, 3.956, 7.321], [7.714, 10.216, 9.52], [2.795, 9.296, 5.667], [7.354, 3.458, 11.252], [5.598, 9.187, 6.247], [9.904, 9.8, 12.505], [0.24, 7.899, 5.8], [0.51, 10.501, 11.542], [7.533, 3.394, 21.732], [7.898, 5.862, 16.134], [2.783, 6.79, 19.464], [6.945, 10.538, 18.25], [7.533, 10.395, 21.733], [3.694, 1.64, 22.229], [0.55, 2.137, 13.819], [1.029, 6.889, 23.324], [7.577, 1.642, 23.689], [10.061, 6.891, 21.93], [10.06, 3.391, 21.932], [7.414, 3.436, 19.528], [2.324, 5.14, 23.7], [1.03, 3.389, 23.325], [0.45, 9.936, 19.115], [2.125, 4.225, 15.098], [8.671, 1.811, 19.97], [7.576, 5.142, 23.687], [6.284, 3.389, 23.319], [3.403, 8.67, 20.104], [8.947, 5.14, 22.217], [10.307, 4.526, 18.715], [3.764, 3.314, 19.393], [8.667, 10.436, 19.182], [-0.117, 1.64, 23.745], [0.02, 4.867, 16.732], [8.473, 3.447, 15.109], [5.137, 1.639, 23.75], [7.246, 7.794, 17.903], [8.178, 8.868, 14.915], [1.03, 10.389, 23.325], [-0.118, 5.141, 23.746], [2.283, 6.893, 21.743], [3.306, 3.236, 17.415], [0.592, 9.408, 17.024], [8.86, 4.973, 20.133], [6.032, 6.248, 17.237], [10.059, 10.389, 21.934], [3.969, 6.376, 17.771], [3.342, 1.482, 20.046], [4.808, 10.39, 21.937], [6.283, 6.888, 23.318], [2.324, 1.643, 23.702], [5.136, 8.638, 23.75], [4.085, 3.985, 15.251], [8.947, 1.64, 22.217], [5.599, 2.897, 19.167], [2.282, 3.394, 21.742], [7.534, 6.893, 21.732], [8.021, 6.883, 19.528], [3.737, 6.414, 15.16], [2.324, 8.642, 23.699], [3.696, 8.639, 22.228], [9.473, 6.478, 18.237], [0.258, 3.892, 14.977], [5.136, 5.139, 23.75], [7.576, 8.641, 23.687], [0.626, 2.153, 16.217], [2.344, 10.274, 19.605], [6.976, 9.466, 16.59], [-0.118, 8.638, 23.747], [4.808, 3.389, 21.937], [6.544, 5.534, 19.026], [6.284, 10.388, 23.319], [8.947, 8.639, 22.217], [0.318, 10.248, 15.095], [1.097, 2.929, 18.812], [2.31, 8.277, 17.796], [4.808, 6.889, 21.936], [3.694, 5.139, 22.229], [2.282, 10.396, 21.743], [3.773, 5.17, 20.122], [2.237, 0.479, 17.571], [1.875, 2.19, 17.427], [2.724, 8.685, 15.195], [0.061, 7.746, 16.153], [3.072, 7.515, 13.909], [0.666, 1.209, 15.001], [7.672, 4.212, 16.321], [1.192, 5.757, 19.313], [9.166, 9.929, 17.266], [8.512, 0.978, 14.326], [9.55, 6.391, 16.419], [3.537, 7.723, 16.536], [8.331, 3.725, 17.8], [9.29, 9.93, 14.169], [8.694, 8.674, 20.12], [1.112, 2.713, 12.268], [4.363, 4.408, 13.356], [4.118, 8.177, 12.683], [5.274, 8.152, 16.525], [1.724, 6.854, 13.013], [10.162, 5.793, 14.444], [0.633, 4.377, 12.618]]}, "run_times": ["melt and quench of 2 cells with the learned potential PET-MAD, 64 runs (166 atoms): 2,776 to 7,722 s each on 4 vCPUs (AMD EPYC, Intel Xeon).", "r²SCAN relaxation, 128 runs (166 atoms): 108 to 814 s each on 16 vCPUs (AMD EPYC, Intel Xeon).", "HSE06 single point, 4 runs (166 atoms): 473 to 689 s each on 16 vCPUs (AMD EPYC)."]}